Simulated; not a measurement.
{"formula": "RbCa2Ta3O10", "space_group": "P4/mmm", "property": "Seebeck coefficient against doping and temperature", "of": {"carriers": "holes"}, "method": {"name": "Boltzmann equation at a constant relaxation time, on r²SCAN's bands with spin–orbit coupling", "program": "The DFT code and BoltzTraP2 26.3.1", "known_error": "In our only tests with gaps over 1 eV in r²SCAN, on three oxides and TiCoSb, whose gaps reach 2.2 eV, it fell short of all 14 measured coefficients, typically by a third. Our checks add no k-points between the lines that a note describes, so a value can occasionally be off by several times what they show, above all where many bands cross near an edge, as in a supercell."}, "notes": ["Each mass is that of one parabolic band with as many holes and the same conductivity or Seebeck coefficient.", "While one sign of carrier conducts, the coefficient depends on how the relaxation time changes with energy, and not on its length. The second set of values has scattering in proportion to the density of states, which in doped crystals missed measurements by more, nearly always falling short, and sometimes had the wrong sign.", "Doping only moves the Fermi level in the static crystal's bands, which is crude at 10²¹ per cm³. Phonon drag and polarons are left out, and whether the crystal can be so doped or so heated isn't calculated.", "The remaining notes are on the crystal's structure and ground state.", "The gap in r²SCAN is typically 20 to 30% too narrow, by our tests."], "caution": "Some of these results are doubtful; see the notes after them.", "structure": {"cell": {"a": 3.902, "c": 15.117}, "sites": [["Rb", "1a", 0, 0, 0], ["Ca", "2g", 0, 0, 0.3501], ["Ta", "1d", 0.5, 0.5, 0.5], ["Ta", "2h", 0.5, 0.5, 0.219], ["O", "2e", 0, 0.5, 0.5], ["O", "2h", 0.5, 0.5, 0.1014], ["O", "2h", 0.5, 0.5, 0.371], ["O", "4i", 0, 0.5, 0.2472]], "relaxed_in": "r²SCAN", "starting_structure": "a measured one from the Crystallography Open Database"}, "values": {"net_doping_per_cm3": [1e+18, 1e+19, 1e+20, 1e+21], "seebeck_coefficient_microvolt_per_K": {"300 K": [752, 554, 356, 154], "600 K": [792, 594, 395, 192], "900 K": [816, 617, 418, 217]}, "seebeck_coefficient_with_scattering_by_density_of_states_microvolt_per_K": {"300 K": [769, 571, 375, 190], "600 K": [825, 627, 428, 224], "900 K": [832, 633, 434, 228]}, "seebeck_coefficient_by_axis_microvolt_per_K": {"a": {"300 K": [753, 554, 356, 155], "600 K": [791, 593, 394, 190], "900 K": [810, 612, 413, 210]}, "c": {"300 K": [734, 536, 334, 106], "600 K": [884, 686, 490, 330], "900 K": [1022, 824, 626, 432]}}, "conductivity_over_relaxation_time_1e18_per_ohm_m_s": {"300 K": [0.008, 0.08, 0.8, 8.1], "600 K": [0.0081, 0.081, 0.81, 8.1], "900 K": [0.008, 0.08, 0.8, 8.0]}, "conductivity_over_relaxation_time_by_axis_1e18_per_ohm_m_s": {"a": {"300 K": [0.012, 0.12, 1.2, 12], "600 K": [0.012, 0.12, 1.2, 12], "900 K": [0.012, 0.12, 1.2, 12]}, "c": {"300 K": [0.0003, 0.003, 0.03, 0.29], "600 K": [0.0003, 0.003, 0.03, 0.3], "900 K": [0.00065, 0.0065, 0.066, 0.77]}}, "fermi_level_below_the_valence_band_top_eV": {"300 K": [-0.16, -0.1, -0.04, 0.03], "600 K": [-0.37, -0.25, -0.13, 0.01], "900 K": [-0.59, -0.41, -0.23, -0.03]}, "conductivity_mass_in_electron_masses": {"300 K": [3.5, 3.5, 3.5, 3.5], "600 K": [3.5, 3.5, 3.5, 3.5], "900 K": [3.5, 3.5, 3.5, 3.5]}, "seebeck_mass_in_electron_masses": {"300 K": [7.4, 7.4, 7.3, 6.4], "600 K": [5.1, 5.1, 5.0, 4.5], "900 K": [4.0, 4.0, 4.0, 3.7]}, "highest_power_factor_over_relaxation_time_1e10_W_per_m_K2_s": {"300 K": 20, "600 K": 30, "900 K": 37}, "doping_at_that_power_factor_per_cm3": {"300 K": 8e+20, "600 K": 1e+21, "900 K": 1e+21}, "seebeck_coefficient_at_that_power_factor_microvolt_per_K": {"300 K": 178, "600 K": 192, "900 K": 217}, "gap_of_these_bands_eV": 2.71}, "ground_state": {"method": "r²SCAN", "program": "dft", "energy_above_hull_meV_per_atom": 38, "magnetic_order": "none"}, "notes_on_the_results": {"notes": ["The bands have a gap of 2.71 eV, against a gap of 2.73 eV without spin–orbit coupling.", "The sums count the calculated bands' states within 1.2 eV of the band edges, with BoltzTraP2's limit on the Fermi function's argument (fd._FD_XMAX) set to 60. For the second set, our script finds the mean squared velocity at each energy in bins of 0.005 meV, on up to eight randomly shifted k-meshes.", "BoltzTraP2 interpolated the bands from 504 k-points that symmetry leaves distinct, and misses further points near the edges by about 1 meV. The crystal's lattice planes lie up to 15.1 Å apart, so each k-point near a band edge was put on a line of 16 across the zone, at right angles to those planes. As a check, the sums were repeated with lines of half as many, and with a Fourier series that is smoother from one line to the next, each time with other random shifts. That changes the given tables of Seebeck coefficients and conductivities by 3% or less, with a coefficient's size taken as at least 86 μV/K and at most 500.", "The values without an axis are for grains of all orientations side by side. It can conduct under 5% as well along c as it does at best, so the coefficient there is of little use.", "The highest power factor is sought among the dopings of 10¹⁷ to 10²¹ per cm³ that give the coefficient the carriers' own sign, and leave the Fermi level within 0.5 eV of the gap. At 600 and 900 K it is still rising at one of those limits."]}, "run_times": {"this_property": ["r²SCAN+SOC single point with band energies, 3 runs (16 atoms, 36 k-points): from 15 s (bands at 36 k-points) to 45 s (bands at 123 k-points) on 16 vCPUs, summing to 78 s.", "r²SCAN+SOC single point with band energies, 2 runs (16 atoms, 36 k-points): 59 s (bands at 180 k-points) and 2.6 min (bands at 181 k-points) on 16 vCPUs (Intel Xeon).", "BoltzTraP2, band interpolation and Boltzmann transport, 3 runs (16 atoms, 13 bands): from 14 s (276 irreducible k-points) to 28 s (504 irreducible k-points) on 4 vCPUs (AMD EPYC), summing to 68 s.", "Together these used 82 vCPU-minutes."]}}